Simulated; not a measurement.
{"formula": "Ba4InO", "space_group": "Cmcm", "property": "orbital make-up of the electronic states", "method": {"name": "r²SCAN+rVV10, with Löwdin's projections of the states", "program": "our DFT code", "known_error": "In our tests on 61 crystals, our DFT code and VASP agreed within 0.05 eV on a centre and 1 point on a share nine times in ten, but another choice of orbitals often changes a share by 10 to 60% of itself, and typically moves a centre by 0.1 eV, or by 0.3 for an early metal's d and 0.7 for a metal's p."}, "notes": ["Our DFT code projects the states on free atoms' orbitals, made orthogonal by Löwdin's method, and our own script averages over energy, so counts and shares are approximate.", "A shell's centre is the mean energy of the middle 80% of its filled states, over all its element's atoms, and its marks are the means around their 10% and 90% points. Its count includes its share of the bonds, so a formally empty shell has one too.", "What a shell has below the lowest energy that is counted, as in the 2s bands of N, O and F, is left out, so its count can be short.", "Energies are from the Fermi level, and states are counted down to −12 eV, or −17 for Ba 5p and In 5s. A shell may have gaps between its marks, so its centre is a mean and needn't be a level. Weight in a distant band can pull a mark far out, and the centre too.", "Densities of states are of both spins, and are converged to about 5%, except beside narrow peaks and in dips. Those at the Fermi level are averaged over about 0.1 eV, so beside a steep edge they take in its tail.", "The rest of the states lies in shells that aren't named, such as most elements' outer s, or in no orbital, as between the atoms. Most metals' empty p shells aren't projected on, so their neighbours' counts and shares take in part of that weight.", "The empty d shell of Ba is projected on for the shares, and not for the counts.", "The d shell of Ba is wide enough to take in part of the neighbours' states, so its weight at the Fermi level can be too high.", "These states are calculated without spin–orbit coupling, which would split Ba 5p and In 5p.", "The remaining notes are on the crystal's structure and ground state.", "r²SCAN+rVV10 can give a metal moments that are too large, or that the real one lacks, and can choose the wrong order."], "values": {"filled_shells": {"Ba 5p": {"electrons_per_atom": 5.9, "centre_eV": -14.35, "lower_mark_eV": -14.9, "upper_mark_eV": -13.9}, "In 5s": {"electrons_per_atom": 1.6, "centre_eV": -4.73, "lower_mark_eV": -5.0, "upper_mark_eV": -4.2}, "In 5p": {"electrons_per_atom": 3.5, "centre_eV": -0.7, "lower_mark_eV": -1.4, "upper_mark_eV": -0.3}, "O 2p": {"electrons_per_atom": 5.3, "centre_eV": -4.09, "lower_mark_eV": -4.5, "upper_mark_eV": -3.7}}, "states_at_the_fermi_level_per_eV_per_atom": 0.2, "mean_states_per_eV_per_atom_in_ranges_from_the_fermi_level": {"−1.5 to 0 eV": 0.72, "−0.3 to 0 eV": 0.49, "0 to 0.3 eV": 0.24, "0 to 1.5 eV": 0.82}, "shares_at_the_fermi_level_percent": {"Ba 5d": 61, "In 5p": 30, "the rest": 8}, "states_at_the_fermi_level_per_eV_per_atom_of_its_element": {"Ba 5d": 0.18, "In 5s": 0.004, "In 5p": 0.36, "O 2p": 0.005}}, "structure": {"cell": {"a": 5.581, "b": 20.223, "c": 7.759}, "sites": [["Ba", "4a", 0, 0, 0], ["Ba", "4c", 0, 0.4165, 0.25], ["Ba", "8f", 0, 0.1831, 0.0014], ["In", "4c", 0, 0.605, 0.25], ["O", "4c", 0, 0.9062, 0.25]], "relaxed_in": "r²SCAN+rVV10", "starting_structure": "a calculated one from the Alexandria database"}, "ground_state": {"method": "r²SCAN+rVV10", "program": "our DFT code", "energy_above_hull_meV_per_atom": 27, "magnetic_order": "ferromagnetic", "kind_of_order_is_decided_in_this_method": false}, "notes_on_the_results": {"notes": ["Within 1.5 eV of the Fermi level the density of states, per eV and atom and averaged over about 0.1 eV, is highest (1.18) at +0.60 eV. Within 1.5 eV of the Fermi level it is lowest (0.17) at +0.05 eV."]}, "run_times": {"this_property": ["Our DFT code, r²SCAN+rVV10 single point with density of states, 2 runs (12 atoms, 245 k-points, 1,296-point k-mesh for the density of states, spin-polarised): 1.7 to 2.0 min each on 16 vCPUs (AMD EPYC).", "Of these, the runs added for the analysis of the shells (methods run: r²SCAN+rVV10) used 27 vCPU-minutes.", "Of these, the runs added for the analysis of the Fermi level (methods run: r²SCAN+rVV10) used 32 vCPU-minutes.", "A calculation may also rest on runs that weren't added for it."]}}